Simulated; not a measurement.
{"formula": "LiBC2O4F2", "space_group": "Cmcm", "property": "refractive index and optical absorption", "method": {"name": "r²SCAN by independent particles, moved to HSE06's gap, without excitons, local fields, phonons or spin–orbit coupling", "program": "dft", "known_error": "In our tests on 54 crystals with direct gaps over 1.2 eV, it missed the refractive index measured below the gap by 3% on average, while Abbe numbers were about a quarter too high, and absorption near the edge was often only half the measured."}, "notes": ["Local fields, which are strong in a molecule or a molecular ion, would lower the index most along its bonds, and can halve the birefringence, though they hardly changed a carbonate's.", "Coordinates of k are in the reciprocal axes of the conventional cell.", "The remaining notes are on the crystal's structure and ground state.", "The gap in r²SCAN is typically 20 to 30% too narrow, by our tests."], "values": {"refractive_index_at_long_wavelengths": 1.5, "electronic_permittivity": 2.24, "refractive_index_at_589_nm": 1.51, "refractive_index_at_589_nm_by_polarisation": {"along a": 1.38, "along b": 1.66, "along c": 1.48}, "birefringence_at_long_wavelengths": 0.271, "birefringence_at_589_nm": 0.289, "abbe_number": 59, "onset_of_direct_absorption_at_1_per_μm_eV": 5.77, "onset_above_band_gap_eV": 0.18, "onset_of_direct_absorption_at_10_per_μm_eV": 6.76, "direct_absorption_at_589_nm_per_μm": 0, "efficiency_of_an_ideal_solar_cell_0.5_μm_thick_by_direct_absorption_percent": 0.0}, "structure": {"cell": {"a": 6.287, "b": 11.427, "c": 6.286}, "sites": [["Li", "4c", 0, 0.0303, 0.25], ["B", "4c", 0, 0.5988, 0.25], ["C", "8f", 0, 0.2117, 0.6286], ["O", "8f", 0, 0.1224, 0.5241], ["O", "8f", 0, 0.3191, 0.5613], ["F", "8g", 0.1803, 0.5309, 0.25]], "relaxed_in": "r²SCAN", "starting_structure": "a calculated one from the Materials Project"}, "ground_state": {"method": "r²SCAN", "program": "dft", "energy_above_hull_meV_per_atom": 82, "magnetic_order": "none"}, "notes_on_the_results": {"notes": ["Every transition is moved up by 1.40 eV, which makes the least direct gap 5.74 eV, as in HSE06. The band gap in HSE06 is 5.59 eV, and without phonons nothing is absorbed between the two.", "The transition across r²SCAN's least direct gap, at a point near k = (0.31, 0.04, 0.33), is forbidden or nearly so: its Kane energy 2|p|²/m is under 0.01 eV. The first transition at that point whose mean Kane energy is 1 eV or more lies 1.38 eV higher.", "Some polarisation reaches 1 per μm at 5.76 eV, and each has done so by 6.47 eV. But they don't all reach it at once until 6.80 eV. By axis, it is first reached at 5.77 eV along a, 5.76 eV along b and 6.46 eV along c.", "Up to 13 eV, the mean ε₂, smoothed, has peaks of 4.2 at 7.1 eV, 0.46 at 8.4 eV, 1.4 at 9.8 eV and 3.6 at 10.8 eV.", "The onsets share the error of HSE06's gap. In our tests on crystals other than halides to which it gave 4 to 6 eV, HSE06 missed 14 measured band gaps by 0.4 eV on average, nearly always too narrow, and 28 edges of absorption by as much, either way."]}, "run_times": {"this_property": ["HSE06 single point with band energies (20 atoms, 3×3×3 k-mesh, bands at 8 k-points): 23 s on 16 vCPUs (AMD EPYC).", "r²SCAN single point with independent-particle optics, 2 runs (20 atoms, 96 k-points): 13 s (1 k-point for the optics, 33 empty bands) and 3.4 min (53 empty bands) on 4 vCPUs (AMD EPYC).", "Together these used 21 vCPU-minutes."]}}